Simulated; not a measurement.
{"formula": "La2Mn2O3Se2", "space_group": "I4/mmm", "property": "phonon spectrum", "method": {"name": "harmonic phonons by finite displacements in r²SCAN", "program": "The DFT code for the forces and phonopy 4.13 for the interpolation, with our own scripts for the force constants and sums", "known_error": "In our tests of r²SCAN on magnetic insulators, mostly with a U, the highest optical frequency at Γ, without any longitudinal shift, was typically 1% from the measured one and at worst 35% (17 crystals), and the entropy, which lacks the spins' part, up to 22% too low (4)."}, "notes": ["The force constants are from frozen waves at 10 distinct wavevectors, on a superlattice that is at least 11 Å across.", "The LO–TO splitting is from Born charges and ε∞ found by perturbation theory with PBEsol+U, on the crystal as relaxed in PBEsol+U, with a U of 3.9 eV on Mn, so the longitudinal modes and the highest frequency are less sure than the rest.", "The optical frequencies at Γ are without the shift of the longitudinal modes.", "The sums over the modes are given whether or not the crystal survives to each temperature, and leave out anharmonicity, thermal expansion and the spins' part.", "An instability between the calculated wavevectors could be missed, as could a weak one to a uniform strain.", "The Debye temperature is that of a Debye spectrum with the same mean frequency, and can lie far from the usual one, which rests on the sound waves.", "The dispersion's lines are in the reciprocal axes of the conventional cell, and run from Γ up to the wave that doubles the primitive cell. At ζ = 0 the longitudinal modes have their shift for that direction.", "Wavevectors q are in the reciprocal axes of the conventional cell.", "The remaining notes are on the crystal's structure and ground state.", "r²SCAN can choose the wrong magnetic order, or give one to a crystal that really has none."], "caution": "The crystal's structure or ground state is in some doubt; see the notes after the results.", "values": {"has_imaginary_modes": false, "highest_frequency_cm-1": 531, "optical_frequencies_at_gamma_cm-1": [60, 64, 64, 66, 102, 102, 113, 113, 124, 124, 155, 160, 175, 175, 196, 229, 295, 295, 306, 420, 420, 442, 442, 456], "highest_longitudinal_frequency_at_gamma_cm-1": 521, "frequencies_at_zone_boundary_cm-1": {"q = (0, 0, 1)": [38, 38, 46, 46, 60, 60, 66, 108, 108, 110, 110, 124, 124, 160, 174, 175, 175, 199, 270, 295, 295, 306, 420, 420, 442, 442, 530], "q = (1/2, 0, 1/2)": [42, 72, 82, 101, 101, 101, 104, 105, 109, 127, 131, 140, 141, 144, 162, 188, 189, 201, 267, 326, 326, 361, 361, 442, 452, 456, 471], "q = (1/2, 1/2, 0)": [62, 74, 74, 110, 117, 117, 119, 120, 121, 127, 129, 130, 145, 188, 194, 204, 204, 215, 273, 273, 289, 289, 314, 436, 437, 517, 518]}, "dispersion_cm-1": {"(ζ, 0, 0)": {"ζ = 0": [0, 0, 0, 60, 64, 64, 66, 102, 102, 113, 124, 124, 147, 155, 160, 175, 178, 196, 229, 295, 306, 367, 420, 420, 443, 456, 504], "ζ = 1/2": [42, 70, 88, 95, 101, 101, 104, 105, 111, 127, 131, 140, 141, 144, 162, 188, 190, 201, 267, 326, 327, 361, 361, 442, 452, 456, 471], "ζ = 1": [38, 38, 46, 46, 60, 60, 66, 108, 108, 110, 110, 124, 124, 160, 174, 175, 175, 199, 270, 295, 295, 306, 420, 420, 442, 442, 530]}, "(ζ, ζ, 0)": {"ζ = 0": [0, 0, 0, 60, 64, 64, 66, 102, 102, 113, 124, 124, 147, 155, 160, 175, 178, 196, 229, 295, 306, 367, 420, 420, 443, 456, 504], "ζ = 1/4": [45, 69, 72, 73, 90, 106, 110, 116, 119, 124, 125, 145, 147, 165, 179, 179, 191, 204, 240, 281, 302, 354, 361, 440, 451, 486, 491], "ζ = 1/2": [62, 74, 74, 110, 117, 117, 119, 120, 121, 127, 129, 130, 145, 188, 194, 204, 204, 215, 273, 273, 289, 289, 314, 436, 437, 517, 518]}, "(0, 0, ζ)": {"ζ = 0": [0, 0, 0, 64, 64, 66, 84, 102, 102, 113, 113, 124, 124, 160, 175, 175, 177, 196, 273, 295, 295, 306, 420, 420, 443, 443, 521], "ζ = 1/2": [22, 22, 33, 58, 58, 66, 78, 105, 105, 112, 112, 124, 124, 160, 175, 175, 176, 198, 270, 295, 295, 306, 420, 420, 443, 443, 530], "ζ = 1": [38, 38, 46, 46, 60, 60, 66, 108, 108, 110, 110, 124, 124, 160, 174, 175, 175, 199, 270, 295, 295, 306, 420, 420, 442, 442, 530]}}, "density_of_states": {"bin_width_cm-1": 40, "percent_of_modes": [1, 11, 22, 16, 13, 5, 2, 8, 4, 3, 3, 8, 4, 0]}, "mean_frequency_cm-1": 210, "mean_frequency_by_element_cm-1": {"La": 132, "Mn": 151, "O": 358, "Se": 124}, "debye_temperature_of_the_mean_frequency_K": 402, "widest_gap_cm-1": 0, "zero_point_energy_meV_per_atom": 39.0, "vibrational_free_energy_meV_per_atom": {"50 K": 38, "100 K": 35, "200 K": 17, "298 K": -11, "600 K": -137, "1000 K": -362}, "vibrational_entropy_J_per_K_mol_atoms": {"50 K": 3.5, "100 K": 10.8, "200 K": 22.7, "298 K": 31.2, "600 K": 47.7, "1000 K": 60.2}, "isochoric_heat_capacity_J_per_K_mol_atoms": {"50 K": 7.0, "100 K": 14.0, "200 K": 20.1, "298 K": 22.4, "600 K": 24.2, "1000 K": 24.7}, "isochoric_specific_heat_at_298_K_J_per_g_K": 0.339, "mean_on_site_force_constant_N_per_m": {"La": 176, "Mn": 96, "O": 132, "Se": 79}, "rms_displacement_along_one_axis_at_298_K_Å": {"La": 0.079, "Mn": 0.117, "O": 0.104, "Se": 0.095}, "rms_displacement_along_one_axis_at_0_K_Å": {"La": 0.034, "Mn": 0.052, "O": 0.061, "Se": 0.044}, "rms_displacement_by_axis_at_298_K_Å": {"La": {"c": 0.09, "perpendicular to c": 0.073}, "Mn": {"c": 0.156, "perpendicular to c": 0.092}, "O": {"c": 0.143, "perpendicular to c": 0.078}, "Se": {"c": 0.089, "perpendicular to c": 0.098}}}, "structure": {"cell": {"a": 4.11, "c": 19.154}, "sites": [["La", "4e", 0, 0, 0.1867], ["Mn", "4c", 0, 0.5, 0], ["O", "2a", 0, 0, 0], ["O", "4d", 0, 0.5, 0.25], ["Se", "4e", 0, 0, 0.401]], "relaxed_in": "r²SCAN", "starting_structure": "a calculated one from the Materials Project"}, "ground_state": {"method": "r²SCAN", "program": "dft", "energy_above_hull_meV_per_atom": 0, "magnetic_order": "antiferromagnetic"}, "notes_on_the_results": {"notes": ["The zone's boundary is listed only where a wave doubles the cell. The softest mode there has 82% of its kinetic energy on La, and moves the atoms mostly perpendicular to c.", "The spectrum has no gap wider than 6 cm⁻¹.", "The forces are those of its calculated antiferromagnetic order at 0 K.", "The remaining notes are on the crystal's structure and ground state.", "Without a U, the gap in r²SCAN of a compound with moments on an open d shell can be several times too narrow."]}, "run_times": {"this_property": ["r²SCAN single point (9 atoms, 256 k-points, spin-polarised): 36 s on 4 vCPUs (AMD EPYC).", "r²SCAN single point, 58 runs (spin-polarised): from 21 s (9 atoms, 256 k-points) to 3.3 min (36 atoms, 64 k-points) on 16 vCPUs, summing to 83 min.", "PBEsol+U single point, 2 runs (9 atoms, spin-polarised): 10 s (64 k-points) and 34 s (243 k-points) on 4 vCPUs (AMD EPYC).", "PBEsol+U relaxation (9 atoms, 64 k-points, spin-polarised, 6 steps): 35 s on 4 vCPUs (AMD EPYC).", "PBEsol+U single point with band energies (9 atoms, 243 k-points, bands at 94 k-points, spin-polarised): 11 s on 16 vCPUs (AMD EPYC).", "PBEsol+U single point with band energies, 2 runs (9 atoms, 243 k-points, spin-polarised): 24 s (bands at 30 k-points) and 26 s (bands at 48 k-points) on 4 vCPUs (AMD EPYC).", "PBEsol+U DFPT permittivity and Born charges with their ground state (9 atoms, 100 k-points, 240-point k-mesh for the field's response in a reduced basis, 400-point k-mesh for the sum of the electric susceptibility, spin-polarised): 4.0 min on 16 vCPUs (AMD EPYC).", "phonopy, phonon spectrum and thermal properties from given force constants (9 atoms): 2 s on 4 vCPUs (AMD EPYC).", "phonopy, phonon density of states from given force constants (9 atoms): 2 s on 4 vCPUs (AMD EPYC).", "phonopy, phonon dispersion from given force constants (9 atoms): 1 s on 4 vCPUs (AMD EPYC).", "Together these used 23 vCPU-hours."]}}